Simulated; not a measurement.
{"material": "amorphous SiO₂/largely crystalline HfO₂ with an oxide layer of 75% Te and 25% La", "family": "dipole layers between amorphous silica and largely crystalline hafnia", "design": {"dopant": "Te", "codopant": "La", "share": 25}, "added_cations_1e14_per_cm2": {"La": 1.81, "Te": 5.44}, "method": "Learned potentials made this structure. NEP89 quenched the two films, and PET-MAD relaxed them, and then, with every mass set to 25 u, melted the middle of the stack at 5000 K, held it at 3200 K for 4.5 ps, cooled it to 1400 K in 9 ps and then to 100 K, and relaxed it. r²SCAN at 500 eV (PAW, Γ point, dipole correction) then relaxed it for up to 12 steps, towards 0.12 eV/Å. Atoms tagged 0 stayed where the potentials put them, and those tagged 2 moved as one body. The undoped stacks' and crystalline oxides' values were calculated beforehand in the DFT code, with the same PAW files. A threshold shift is the vacuum step of a blank, which is the same stack with a layer of HfO₂, less this stack's.", "check_against_measurements": "This method missed its check: for six elements, differences between mean shifts were 0.32 V off, where 0.25 was allowed and predicting no change gives 0.44. That supports a large change's direction, and not its size. The other quantities are unchecked. No measured shift was compared for Te.", "limits": "There is no silicon channel, gate metal or fixed charge, and the layer was put at the interface by hand. The potentials have no explicit long-range electrostatics. PET-MAD's energies favour large dipoles more than r²SCAN's do, so it probably exaggerates differences between layers. The slab's free faces can set its gap. The melt's height is fixed by an assumed volume for each oxide, which the added thickness mostly repeats.", "note": "This is one small glass. Its step scatters from glass to glass by 0.6 to 1.2 V, depending on the layer, so only the mean of many is a prediction. A state's shares are as the DFT code divides it among the atoms, and another division would give other shares.", "zero_of_the_shifts": "The blank only adds HfO₂ to HfO₂, which should shift nothing, yet its vacuum step lies 0.26 ± 0.05 V from that of the stack with no layer, for an unknown cause. So the zero of these shifts is unsure by about that much, and those from the blank were mostly more negative than the measured ones.", "threshold_shift_of_all_cells_V": {"mean": -0.716, "standard_error": 0.081, "cells": 128, "mean_from_the_stack_with_no_layer": -0.451}, "r2SCAN": {"vacuum_step_hafnia_less_silica_eV": 0.822, "slab_gap_eV": 2.667, "highest_filled_state_shares": {"Si": 0.0, "O": 0.84, "Hf": 0.05, "Te": 0.11, "La": 0.0}, "lowest_empty_state_shares": {"Si": 0.02, "O": 0.43, "Hf": 0.0, "Te": 0.53, "La": 0.01}, "threshold_shift_V": -1.218, "largest_force_left_eV_per_angstrom": 0.1, "dopants": {"La": {"effective_coordination_number": 5.27, "oxygen_bond_angstrom": 2.418, "share_of_its_oxygens_on_Si": 0.27, "share_of_its_oxygens_on_Hf": 0.55}, "Te": {"effective_coordination_number": 3.28, "oxygen_bond_angstrom": 1.922, "share_of_its_oxygens_on_Si": 0.21, "share_of_its_oxygens_on_Hf": 0.58}}, "Si_O_Si_bridges": 44, "oxygens_on_one_Si": 8, "O_O_bonds": 0}, "structure_from_the_learned_potentials": {"cell_angstrom": [10.5, 10.5, 31.0], "elements": "Si O O Si Si Si Si O O Si Si O Si O O O O O O Si O O Si O O O O Si O Si O Si O O O O O O Si O O O Si O Si O Si Si O Si O Si Si O O Si O O O O O O O Si O Si O O O O O O O O O O Hf O O O O O O Hf Hf O Hf Hf Hf Hf O Hf O O Hf Hf Hf O O O O O O Hf Hf O O O O O O O Hf O O Hf O O O O O Hf O Hf O O O O O O O Hf O Hf O Hf Hf O O O Hf O Hf Hf Te O O O O O O La O La O Te O Te Te Te O O Te O O O O", "tags": "11100111110010101000110110011010100010101011100001110010100110110111010111121121121111111211121121112122112111212211122121112212122112112111221111111111111111111111111", "positions_angstrom": [[1.0, 2.326, 14.119], [4.66, 4.608, 10.637], [3.555, 7.414, 10.58], [3.596, 3.694, 6.628], [5.059, 10.08, 8.447], [8.581, 4.646, 11.697], [2.779, 6.568, 11.739], [10.034, 1.606, 14.331], [1.63, 2.067, 12.644], [1.928, 9.024, 12.639], [6.963, 6.134, 8.215], [6.933, 4.547, 8.505], [9.778, 9.732, 11.05], [4.485, 0.013, 5.237], [6.132, 4.522, 12.958], [4.47, 0.942, 7.751], [4.895, 5.628, 18.607], [0.477, 1.61, 7.894], [4.698, 9.013, 7.3], [1.615, 8.083, 7.086], [3.973, 6.097, 12.722], [10.414, 5.972, 9.306], [4.222, 6.594, 6.58], [10.119, 4.389, 11.224], [7.754, 3.584, 10.824], [10.227, 4.294, 7.237], [6.672, 10.283, 8.614], [4.488, 8.65, 11.084], [4.762, 4.595, 16.059], [5.058, 1.201, 6.234], [8.696, 4.22, 13.246], [3.952, 9.093, 5.836], [9.905, 0.003, 9.676], [4.401, 7.62, 5.3], [2.312, 8.982, 5.877], [0.42, 6.954, 7.014], [1.795, 7.408, 12.712], [8.428, 6.353, 7.512], [4.35, 3.291, 9.706], [5.656, 6.439, 7.323], [3.519, 9.297, 12.24], [4.059, 3.789, 8.175], [3.217, 2.211, 12.27], [3.388, 2.315, 10.647], [7.148, 3.208, 9.386], [4.502, 2.638, 5.783], [7.608, 0.792, 7.715], [0.862, 3.185, 7.712], [8.03, 2.126, 8.586], [7.396, 7.528, 10.936], [1.74, 9.868, 13.975], [0.726, 4.862, 10.169], [9.959, 5.845, 7.753], [2.048, 3.235, 6.611], [8.666, 8.551, 11.028], [10.395, 0.1, 8.148], [6.927, 7.167, 9.444], [1.39, 3.783, 9.138], [3.802, 5.15, 5.979], [4.504, 9.738, 9.899], [6.259, 7.094, 16.55], [8.996, 0.065, 7.286], [9.96, 6.167, 14.697], [4.743, 4.755, 12.266], [0.916, 9.347, 7.887], [9.644, 4.6, 14.487], [5.74, 2.469, 9.65], [9.176, 0.353, 12.093], [6.688, 1.162, 6.399], [1.966, 5.395, 11.029], [2.917, 7.122, 7.495], [7.989, 6.158, 11.581], [4.126, 10.464, 21.77], [1.32, 3.747, 21.235], [9.498, 0.828, 21.097], [6.756, 0.182, 25.763], [7.504, 3.304, 20.044], [7.75, 9.496, 19.769], [8.686, 5.959, 24.123], [2.415, 9.414, 19.504], [3.843, 5.526, 20.936], [9.95, 3.918, 23.382], [3.454, 2.01, 18.533], [9.367, 0.052, 19.368], [0.401, 4.03, 19.36], [2.476, 7.254, 18.108], [3.09, 0.683, 20.221], [5.909, 6.216, 20.936], [0.088, 2.254, 22.092], [5.283, 5.759, 24.632], [10.354, 8.945, 20.628], [5.629, 2.256, 22.684], [5.899, 4.011, 21.119], [3.596, 9.35, 24.591], [5.695, 1.313, 17.739], [10.384, 5.791, 22.796], [7.622, 7.537, 23.417], [0.872, 3.47, 17.155], [2.63, 10.309, 16.795], [8.859, 3.842, 18.372], [6.668, 4.76, 25.606], [4.528, 8.974, 15.255], [0.388, 7.46, 23.887], [5.516, 9.801, 24.572], [3.131, 7.4, 20.116], [6.626, 8.152, 21.777], [7.43, 2.625, 23.673], [6.267, 5.971, 22.895], [7.468, 5.531, 19.925], [2.87, 7.842, 21.996], [2.008, 2.422, 23.508], [0.163, 6.043, 20.485], [2.76, 0.494, 23.335], [6.081, 7.829, 24.743], [4.687, 1.358, 16.005], [6.149, 9.973, 20.911], [3.817, 2.572, 21.266], [6.401, 0.214, 22.955], [4.642, 4.046, 23.609], [0.231, 0.232, 17.682], [3.529, 6.49, 25.135], [2.842, 3.966, 22.63], [7.354, 0.913, 14.044], [1.451, 8.98, 17.715], [8.564, 9.216, 24.034], [9.908, 0.75, 23.478], [7.981, 1.463, 18.586], [8.92, 2.346, 25.712], [9.98, 8.387, 18.236], [1.856, 5.585, 23.1], [4.476, 1.236, 24.159], [1.678, 1.691, 17.47], [10.491, 5.833, 17.524], [8.198, 0.874, 24.593], [2.021, 1.842, 15.272], [10.224, 9.348, 22.78], [8.322, 4.001, 24.808], [9.359, 3.424, 20.811], [1.614, 0.776, 21.605], [5.039, 0.163, 19.299], [2.479, 7.618, 23.89], [1.474, 9.549, 23.639], [4.127, 3.854, 19.651], [3.412, 0.14, 14.909], [8.959, 0.084, 13.947], [0.773, 9.375, 11.54], [3.748, 3.609, 12.917], [6.496, 9.948, 17.0], [2.378, 4.585, 18.872], [0.824, 7.938, 16.008], [0.862, 2.034, 19.312], [5.866, 2.76, 14.395], [4.974, 7.918, 20.001], [2.227, 5.407, 16.696], [7.013, 2.445, 16.458], [6.113, 5.186, 17.234], [8.756, 4.121, 15.742], [5.176, 8.626, 17.012], [9.302, 7.399, 20.027], [9.672, 7.125, 16.45], [4.081, 1.197, 13.212], [5.824, 3.221, 18.591], [8.846, 2.563, 16.975], [0.624, 3.896, 14.338], [6.632, 1.614, 20.962], [9.156, 7.374, 22.028], [6.015, 8.217, 11.556]]}, "structure_after_r2SCAN": {"cell_angstrom": [10.5, 10.5, 31.0], "elements": "Si O O Si Si Si Si O O Si Si O Si O O O O O O Si O O Si O O O O Si O Si O Si O O O O O O Si O O O Si O Si O Si Si O Si O Si Si O O Si O O O O O O O Si O Si O O O O O O O O O O Hf O O O O O O Hf Hf O Hf Hf Hf Hf O Hf O O Hf Hf Hf O O O O O O Hf Hf O O O O O O O Hf O O Hf O O O O O Hf O Hf O O O O O O O Hf O Hf O Hf Hf O O O Hf O Hf Hf Te O O O O O O La O La O Te O Te Te Te O O Te O O O O", "tags": "11100111110010101000110110011010100010101011100001110010100110110111010111121121121111111211121121112122112111212211122121112212122112112111221111111111111111111111111", "positions_angstrom": [[0.932, 2.368, 14.215], [4.67, 4.601, 10.651], [3.555, 7.436, 10.541], [3.596, 3.694, 6.628], [5.059, 10.08, 8.447], [8.579, 4.655, 11.736], [2.786, 6.585, 11.702], [9.978, 1.614, 14.336], [1.573, 2.16, 12.731], [1.911, 9.042, 12.647], [6.963, 6.134, 8.215], [6.933, 4.547, 8.505], [9.744, 9.761, 11.066], [4.485, 0.013, 5.237], [6.103, 4.489, 13.009], [4.47, 0.942, 7.751], [4.82, 5.591, 18.867], [0.477, 1.61, 7.894], [4.698, 9.013, 7.3], [1.615, 8.083, 7.086], [3.996, 6.134, 12.672], [10.412, 5.966, 9.302], [4.222, 6.594, 6.58], [10.12, 4.412, 11.244], [7.769, 3.606, 10.819], [10.227, 4.294, 7.237], [6.672, 10.283, 8.614], [4.476, 8.667, 11.079], [4.656, 4.612, 16.303], [5.058, 1.201, 6.234], [8.698, 4.227, 13.276], [3.952, 9.093, 5.836], [9.908, 0.004, 9.675], [4.401, 7.62, 5.3], [2.312, 8.982, 5.877], [0.42, 6.954, 7.014], [1.783, 7.422, 12.65], [8.428, 6.353, 7.512], [4.338, 3.288, 9.732], [5.656, 6.439, 7.323], [3.493, 9.318, 12.212], [4.059, 3.789, 8.175], [3.163, 2.244, 12.349], [3.383, 2.33, 10.713], [7.146, 3.212, 9.397], [4.502, 2.638, 5.783], [7.608, 0.792, 7.715], [0.862, 3.185, 7.712], [8.03, 2.126, 8.586], [7.39, 7.532, 10.944], [1.724, 9.833, 14.009], [0.722, 4.861, 10.177], [9.959, 5.845, 7.753], [2.048, 3.235, 6.611], [8.657, 8.556, 11.012], [10.395, 0.1, 8.148], [6.925, 7.154, 9.451], [1.39, 3.783, 9.138], [3.802, 5.15, 5.979], [4.498, 9.756, 9.893], [6.145, 7.073, 16.803], [8.996, 0.065, 7.286], [9.734, 6.169, 14.814], [4.74, 4.757, 12.285], [0.916, 9.347, 7.887], [9.52, 4.581, 14.612], [5.734, 2.472, 9.654], [9.08, 0.369, 12.081], [6.688, 1.162, 6.399], [1.981, 5.404, 10.996], [2.917, 7.122, 7.495], [7.973, 6.168, 11.611], [3.93, 10.402, 21.929], [1.136, 3.642, 21.474], [9.324, 0.886, 21.112], [6.587, 0.008, 25.944], [7.394, 3.173, 20.24], [7.493, 9.414, 19.905], [8.517, 5.784, 24.304], [2.212, 9.348, 19.667], [3.708, 5.439, 21.14], [9.781, 3.744, 23.562], [3.446, 1.983, 18.601], [9.129, -0.099, 19.512], [0.334, 3.887, 19.596], [2.317, 7.219, 18.237], [2.86, 0.653, 20.371], [5.763, 6.118, 21.105], [-0.079, 2.103, 22.309], [5.115, 5.584, 24.813], [10.084, 8.862, 20.887], [5.453, 2.085, 22.869], [5.748, 3.899, 21.27], [3.428, 9.176, 24.772], [5.508, 1.274, 17.93], [10.221, 5.593, 22.976], [7.454, 7.362, 23.598], [0.743, 3.394, 17.395], [2.473, 10.272, 16.894], [8.791, 3.696, 18.537], [6.499, 4.586, 25.787], [4.418, 8.939, 15.406], [0.219, 7.285, 24.068], [5.347, 9.627, 24.753], [2.937, 7.259, 20.29], [6.507, 8.007, 21.935], [7.261, 2.451, 23.854], [6.075, 5.831, 23.068], [7.336, 5.404, 20.11], [2.641, 7.711, 22.158], [1.839, 2.248, 23.688], [0.132, 5.993, 20.58], [2.591, 0.319, 23.516], [5.913, 7.655, 24.924], [4.551, 1.34, 16.126], [5.907, 9.816, 21.074], [3.633, 2.488, 21.414], [6.232, 0.04, 23.136], [4.473, 3.871, 23.79], [0.114, 0.279, 17.926], [3.361, 6.316, 25.316], [2.682, 3.798, 22.843], [7.285, 1.097, 14.009], [1.295, 8.958, 17.881], [8.396, 9.042, 24.215], [9.74, 0.576, 23.659], [7.802, 1.382, 18.705], [8.752, 2.172, 25.893], [9.858, 8.398, 18.441], [1.688, 5.41, 23.281], [4.308, 1.062, 24.34], [1.614, 1.64, 17.602], [10.269, 5.833, 17.559], [8.029, 0.7, 24.774], [1.922, 1.84, 15.372], [10.066, 9.127, 23.024], [8.153, 3.827, 24.989], [9.244, 3.422, 20.999], [1.422, 0.635, 21.807], [4.836, 0.073, 19.446], [2.311, 7.443, 24.071], [1.306, 9.374, 23.82], [4.032, 3.775, 19.849], [3.325, 0.117, 15.046], [8.828, 0.18, 13.936], [0.731, 9.43, 11.583], [3.7, 3.661, 12.948], [6.31, 9.932, 17.151], [2.271, 4.581, 19.094], [0.654, 7.994, 16.12], [1.122, 1.977, 19.552], [5.716, 2.817, 14.577], [4.759, 7.865, 20.233], [2.067, 5.342, 16.917], [6.848, 2.413, 16.616], [6.017, 5.158, 17.482], [8.611, 4.001, 15.806], [5.027, 8.592, 17.181], [9.196, 7.253, 20.194], [9.518, 7.167, 16.527], [3.976, 1.226, 13.327], [5.743, 3.2, 18.756], [8.679, 2.466, 17.11], [0.536, 3.926, 14.512], [6.432, 1.488, 21.126], [8.985, 7.121, 22.175], [6.006, 8.23, 11.544]]}, "run_times": ["melt and quench of 2 cells with the learned potential PET-MAD, 64 runs (167 atoms): 2,096 to 5,328 s each on 4 vCPUs (AMD EPYC, Intel Xeon).", "r²SCAN relaxation, 128 runs (167 atoms): 142 to 1,165 s each on 16 vCPUs (AMD EPYC, Intel Xeon).", "HSE06 single point, 4 runs (167 atoms): 651 to 1,505 s each on 16 vCPUs (AMD EPYC, Intel Xeon)."]}